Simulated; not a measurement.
{"formula": "CsCaAsO4", "space_group": "P2_1/m", "property": "Bader charges", "method": {"name": "r²SCAN, with Bader's analysis of the density", "program": "our DFT code", "known_error": "In our tests on over 100 crystals, our DFT code's and VASP's mean charges of an element differed by 0.01 e in the median, and by about 0.3 e at most, in perchlorates, where our DFT code's match a calculation with all the electrons."}, "notes": ["A Bader charge is not an oxidation state: in a salt it's usually smaller, and in an alloy it also counts how the atoms share the space.", "Our own script averages the atoms' charges, and gives any maximum of the density on a bond between two like atoms of a non-metal or metalloid to those atoms.", "The remaining notes are on the crystal's structure and ground state.", "The gap in r²SCAN is typically 20 to 30% too narrow, by our tests."], "values": {"mean_charges_e": {"Cs": 0.89, "Ca": 1.63, "As": 2.73, "O": -1.31}, "mean_basin_volumes_Å3": {"Cs": 36.4, "Ca": 12.5, "As": 7.7, "O": 17.7}}, "structure": {"cell": {"a": 5.805, "b": 5.942, "c": 7.921, "beta": 107.54}, "sites": [["Cs", "2e", 0.2055, 0.25, 0.4351], ["Ca", "2e", 0.2891, 0.25, 0.9604], ["As", "2e", 0.7455, 0.25, 0.8491], ["O", "2e", 0.9148, 0.25, 0.709], ["O", "2e", 0.9405, 0.25, 0.056], ["O", "4f", 0.4467, 0.5271, 0.176]], "relaxed_in": "r²SCAN", "starting_structure": "a calculated one from the Alexandria database"}, "ground_state": {"method": "r²SCAN", "program": "our DFT code", "energy_above_hull_meV_per_atom": 1, "magnetic_order": "none"}, "notes_on_the_results": {"notes": ["The basins leave out 2% of the cell, where the density is under 0.001 electrons per bohr³."]}, "run_times": {"this_property": ["Our DFT code, r²SCAN single point with Bader charges (14 atoms, 160 k-points): 14 s on 16 vCPUs (Intel Xeon)."]}}